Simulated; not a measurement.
{"material": "amorphous SiO₂/largely crystalline HfO₂ with an oxide layer of 50% Nb and 50% Zr", "family": "dipole layers between amorphous silica and largely crystalline hafnia", "design": {"dopant": "Nb", "codopant": "Zr", "share": 50}, "added_cations_1e14_per_cm2": {"Nb": 3.63, "Zr": 3.63}, "method": "Learned potentials made this structure. NEP89 quenched the two films, and PET-MAD relaxed them, and then, with every mass set to 25 u, melted the middle of the stack at 5000 K, held it at 3200 K for 4.5 ps, cooled it to 1400 K in 9 ps and then to 100 K, and relaxed it. r²SCAN at 500 eV (PAW, Γ point, dipole correction) then relaxed it for up to 12 steps, towards 0.12 eV/Å. Atoms tagged 0 stayed where the potentials put them, and those tagged 2 moved as one body. The undoped stacks' and crystalline oxides' values were calculated beforehand in the DFT code, with the same PAW files. A threshold shift is the vacuum step of a blank, which is the same stack with a layer of HfO₂, less this stack's.", "check_against_measurements": "This method missed its check: for six elements, differences between mean shifts were 0.32 V off, where 0.25 was allowed and predicting no change gives 0.44. That supports a large change's direction, and not its size. The other quantities are unchecked. No measured shift was compared for Nb. No measured shift was compared for Zr.", "limits": "There is no silicon channel, gate metal or fixed charge, and the layer was put at the interface by hand. The potentials have no explicit long-range electrostatics. PET-MAD's energies favour large dipoles more than r²SCAN's do, so it probably exaggerates differences between layers. The slab's free faces can set its gap. The melt's height is fixed by an assumed volume for each oxide, which the added thickness mostly repeats.", "note": "This is one small glass. Its step scatters from glass to glass by 0.6 to 1.2 V, depending on the layer, so only the mean of many is a prediction. A state's shares are as the DFT code divides it among the atoms, and another division would give other shares.", "zero_of_the_shifts": "The blank only adds HfO₂ to HfO₂, which should shift nothing, yet its vacuum step lies 0.26 ± 0.05 V from that of the stack with no layer, for an unknown cause. So the zero of these shifts is unsure by about that much, and those from the blank were mostly more negative than the measured ones. This layer's mean shift is negative from the blank and positive from the stack with no layer, so the calculation doesn't show which way it moves a threshold.", "threshold_shift_of_all_cells_V": {"mean": -0.132, "standard_error": 0.067, "cells": 126, "mean_from_the_stack_with_no_layer": 0.133}, "r2SCAN": {"vacuum_step_hafnia_less_silica_eV": -1.187, "slab_gap_eV": 3.487, "highest_filled_state_shares": {"O": 0.96, "Si": 0.0, "Hf": 0.04, "Nb": 0.0, "Zr": 0.0}, "lowest_empty_state_shares": {"O": 0.33, "Si": 0.0, "Hf": 0.11, "Nb": 0.53, "Zr": 0.03}, "threshold_shift_V": 0.391, "largest_force_left_eV_per_angstrom": 0.099, "dopants": {"Nb": {"effective_coordination_number": 4.81, "oxygen_bond_angstrom": 1.931, "share_of_its_oxygens_on_Si": 0.05, "share_of_its_oxygens_on_Hf": 0.7}, "Zr": {"effective_coordination_number": 5.19, "oxygen_bond_angstrom": 2.09, "share_of_its_oxygens_on_Si": 0.09, "share_of_its_oxygens_on_Hf": 0.68}}, "Si_O_Si_bridges": 46, "oxygens_on_one_Si": 4, "O_O_bonds": 0}, "structure_from_the_learned_potentials": {"cell_angstrom": [10.5, 10.5, 29.0], "elements": "O Si O O Si O O O Si O O O Si Si O O Si O O Si Si Si O O O O O O O Si Si O O Si O Si Si O Si O O O O O O O Si O O Si O Si O Si O Si O O O Si O O O Si O O Si Si O O O O O O Hf O O Hf O Hf O Hf O O Hf O O O O O O Hf O O Hf Hf O O Hf O Hf O O O O O O Hf Hf Hf O Hf O Hf Hf O Hf O O O O Hf O O O Hf Hf O O Hf O O O Hf O O Hf O O O Hf O O O O O O Nb Zr Nb O O O O Nb O O O O O Nb O O O Zr Zr O O O Zr", "tags": "11101001111001111000000001101101110011010000100011111010011010010000101122212222121121212211212111112211211111222112112211221221122212111222122111111111111111111111111111", "positions_angstrom": [[1.996, 7.351, 14.681], [0.238, 10.375, 10.787], [5.976, 6.184, 8.904], [5.727, 4.44, 7.094], [4.136, 8.295, 11.269], [9.86, 3.636, 5.694], [4.069, 10.345, 7.433], [7.73, 7.896, 10.391], [1.116, 1.752, 12.826], [6.877, 3.879, 9.471], [5.516, 7.762, 11.894], [3.89, 1.062, 5.09], [5.192, 7.603, 5.878], [6.287, 1.056, 10.64], [1.01, 4.53, 9.779], [3.2, 5.783, 8.961], [1.568, 5.894, 9.047], [2.062, 2.992, 5.443], [9.553, 6.292, 5.852], [6.739, 4.906, 8.252], [4.602, 10.347, 5.888], [10.162, 10.208, 6.32], [0.714, 2.523, 7.63], [4.682, 3.587, 5.006], [3.867, 2.398, 7.349], [7.286, 6.414, 16.252], [2.582, 1.509, 12.229], [0.279, 1.008, 5.523], [8.955, 2.378, 8.835], [8.533, 8.683, 9.194], [3.622, 2.554, 5.729], [1.005, 7.055, 10.021], [3.615, 10.456, 16.32], [6.922, 8.548, 11.667], [6.201, 0.14, 6.055], [4.479, 6.776, 8.722], [1.392, 7.882, 11.338], [0.528, 1.273, 10.039], [4.22, 1.172, 8.375], [3.237, 1.113, 9.662], [7.399, 4.626, 5.118], [4.439, 8.884, 5.18], [8.222, 4.952, 7.565], [5.248, 6.187, 5.084], [5.729, 1.147, 9.08], [1.017, 6.368, 7.56], [5.783, 4.693, 5.502], [9.318, 7.638, 8.188], [0.498, 5.584, 12.175], [0.198, 4.346, 11.213], [3.926, 9.849, 11.596], [3.646, 0.894, 11.233], [1.488, 9.388, 10.685], [8.778, 4.847, 6.019], [6.666, 10.069, 11.163], [7.301, 9.563, 6.558], [8.658, 9.953, 5.779], [0.515, 3.035, 12.109], [2.873, 7.473, 11.857], [10.303, 7.266, 6.944], [5.203, 8.128, 15.173], [10.142, 0.188, 7.874], [4.367, 7.405, 7.249], [8.179, 3.125, 10.044], [7.586, 9.566, 8.161], [0.325, 8.695, 6.29], [10.347, 1.604, 8.642], [0.586, 2.57, 6.015], [9.128, 4.167, 10.813], [6.732, 8.081, 6.155], [9.432, 9.666, 10.171], [4.261, 8.057, 9.681], [8.76, 9.44, 21.979], [5.26, 6.717, 22.179], [1.761, 8.191, 23.564], [8.616, 2.538, 18.444], [3.502, 1.796, 23.988], [0.007, 0.355, 22.458], [5.254, 4.188, 21.982], [0.007, 5.604, 22.465], [1.582, 0.294, 18.234], [5.263, 8.19, 23.569], [0.02, 5.567, 16.565], [8.735, 7.701, 18.318], [7.008, 0.353, 22.466], [3.414, 2.866, 19.838], [7.006, 1.793, 23.993], [6.923, 2.842, 20.35], [0.01, 9.486, 23.932], [1.758, 6.717, 22.177], [5.185, 7.812, 18.231], [8.681, 3.968, 19.916], [1.757, 1.467, 22.172], [0.011, 2.822, 20.167], [8.754, 2.94, 23.569], [1.895, 9.408, 19.71], [3.556, 10.48, 20.326], [5.209, 5.353, 18.474], [1.738, 1.033, 16.224], [5.561, 2.645, 18.178], [1.755, 2.939, 23.566], [7.014, 9.487, 23.942], [9.579, 7.829, 14.924], [6.957, 0.034, 20.423], [3.51, 7.047, 23.988], [10.202, 1.11, 16.617], [1.836, 5.463, 18.495], [5.123, 3.876, 19.881], [10.376, 1.403, 18.688], [6.944, 6.633, 18.608], [0.007, 1.792, 23.99], [3.508, 5.604, 22.463], [8.759, 6.717, 22.178], [2.103, 4.46, 16.542], [1.748, 3.87, 19.854], [8.757, 1.47, 22.176], [8.819, 9.124, 19.835], [0.005, 0.062, 20.298], [3.512, 9.489, 23.94], [0.012, 7.044, 23.993], [10.353, 5.366, 20.226], [7.029, 1.386, 18.985], [5.266, 9.438, 21.983], [5.258, 1.466, 22.179], [7.075, 5.4, 20.286], [8.761, 8.191, 23.566], [7.008, 5.602, 22.467], [9.004, 0.303, 14.277], [3.52, 5.37, 20.318], [3.508, 0.353, 22.462], [6.998, 4.235, 23.943], [1.764, 9.438, 21.979], [1.428, 9.696, 15.397], [5.254, 2.941, 23.568], [6.201, 1.412, 15.748], [6.971, 8.1, 20.018], [5.195, 9.268, 19.833], [8.749, 4.19, 21.985], [7.012, 7.043, 23.994], [1.755, 4.188, 21.983], [10.417, 9.371, 14.139], [0.0, 4.235, 23.939], [3.503, 4.238, 23.94], [5.518, 0.117, 18.249], [0.217, 0.375, 12.367], [3.495, 7.974, 20.069], [1.533, 4.62, 14.74], [7.043, 8.076, 15.073], [8.343, 1.051, 15.857], [4.787, 1.386, 16.854], [0.384, 8.081, 12.599], [3.306, 2.6, 16.357], [8.3, 3.205, 15.87], [2.344, 8.122, 17.901], [8.687, 4.98, 16.032], [5.054, 1.639, 11.515], [7.472, 9.519, 16.03], [3.375, 6.14, 16.686], [7.53, 8.431, 13.187], [1.196, 3.009, 17.838], [3.628, 6.596, 18.687], [1.184, 1.724, 14.412], [0.226, 8.104, 19.751], [9.033, 5.302, 14.295], [10.379, 6.488, 18.539], [0.433, 6.206, 14.076], [8.625, 0.077, 18.441], [7.6, 1.936, 10.966], [8.59, 5.201, 18.231], [3.115, 8.224, 15.946]]}, "structure_after_r2SCAN": {"cell_angstrom": [10.5, 10.5, 29.0], "elements": "O Si O O Si O O O Si O O O Si Si O O Si O O Si Si Si O O O O O O O Si Si O O Si O Si Si O Si O O O O O O O Si O O Si O Si O Si O Si O O O Si O O O Si O O Si Si O O O O O O Hf O O Hf O Hf O Hf O O Hf O O O O O O Hf O O Hf Hf O O Hf O Hf O O O O O O Hf Hf Hf O Hf O Hf Hf O Hf O O O O Hf O O O Hf Hf O O Hf O O O Hf O O Hf O O O Hf O O O O O O Nb Zr Nb O O O O Nb O O O O O Nb O O O Zr Zr O O O Zr", "tags": "11101001111001111000000001101101110011010000100011111010011010010000101122212222121121212211212111112211211111222112112211221221122212111222122111111111111111111111111111", "positions_angstrom": [[1.79, 7.493, 14.634], [0.22, 10.38, 10.774], [5.976, 6.184, 8.905], [5.727, 4.44, 7.094], [4.105, 8.285, 11.268], [9.86, 3.636, 5.694], [4.069, 10.345, 7.433], [7.723, 7.877, 10.368], [1.075, 1.789, 12.767], [6.854, 3.858, 9.454], [5.494, 7.749, 11.873], [3.89, 1.062, 5.09], [5.192, 7.603, 5.878], [6.273, 1.055, 10.622], [0.985, 4.563, 9.756], [3.202, 5.78, 8.961], [1.572, 5.914, 9.038], [2.062, 2.992, 5.443], [9.553, 6.292, 5.852], [6.739, 4.906, 8.252], [4.602, 10.347, 5.888], [10.162, 10.208, 6.32], [0.714, 2.523, 7.63], [4.682, 3.587, 5.006], [3.867, 2.398, 7.349], [7.078, 6.526, 16.153], [2.553, 1.491, 12.221], [0.279, 1.008, 5.523], [8.948, 2.364, 8.835], [8.529, 8.679, 9.184], [3.622, 2.554, 5.729], [1.016, 7.09, 9.992], [3.457, 10.612, 16.205], [6.894, 8.542, 11.618], [6.201, 0.14, 6.055], [4.479, 6.776, 8.722], [1.356, 7.9, 11.329], [0.537, 1.269, 10.027], [4.22, 1.172, 8.375], [3.239, 1.099, 9.663], [7.399, 4.626, 5.118], [4.439, 8.884, 5.18], [8.222, 4.952, 7.565], [5.248, 6.187, 5.084], [5.727, 1.17, 9.065], [1.017, 6.368, 7.56], [5.783, 4.693, 5.502], [9.318, 7.638, 8.188], [0.4, 5.634, 12.129], [0.155, 4.387, 11.171], [3.906, 9.837, 11.619], [3.632, 0.879, 11.236], [1.482, 9.411, 10.688], [8.778, 4.847, 6.019], [6.632, 10.051, 11.088], [7.301, 9.563, 6.558], [8.658, 9.953, 5.779], [0.519, 3.071, 12.025], [2.833, 7.479, 11.86], [10.303, 7.266, 6.944], [5.044, 8.254, 15.044], [10.142, 0.188, 7.874], [4.367, 7.405, 7.249], [8.157, 3.114, 10.03], [7.586, 9.566, 8.161], [0.325, 8.695, 6.29], [10.347, 1.604, 8.642], [0.586, 2.57, 6.015], [9.089, 4.179, 10.781], [6.732, 8.081, 6.155], [9.419, 9.666, 10.164], [4.242, 8.054, 9.68], [8.515, 9.599, 21.879], [5.015, 6.876, 22.078], [1.516, 8.35, 23.464], [8.41, 2.72, 18.383], [3.257, 1.955, 23.888], [-0.238, 0.514, 22.358], [5.008, 4.347, 21.882], [-0.238, 5.763, 22.365], [1.378, 0.48, 18.172], [5.017, 8.35, 23.468], [-0.17, 5.666, 16.472], [8.497, 7.883, 18.21], [6.763, 0.512, 22.365], [3.188, 3.056, 19.747], [6.761, 1.952, 23.893], [6.697, 3.009, 20.262], [-0.235, 9.646, 23.831], [1.513, 6.876, 22.076], [4.953, 7.991, 18.129], [8.46, 4.148, 19.827], [1.512, 1.626, 22.072], [-0.213, 3.002, 20.105], [8.509, 3.099, 23.469], [1.668, 9.568, 19.612], [3.322, 10.641, 20.225], [4.975, 5.527, 18.377], [1.572, 1.162, 16.164], [5.339, 2.819, 18.084], [1.51, 3.098, 23.465], [6.768, 9.646, 23.841], [9.455, 7.9, 14.898], [6.754, 0.2, 20.306], [3.265, 7.206, 23.888], [10.058, 1.339, 16.543], [1.617, 5.675, 18.424], [4.906, 4.044, 19.783], [10.174, 1.604, 18.612], [6.713, 6.808, 18.505], [-0.238, 1.951, 23.889], [3.263, 5.763, 22.363], [8.514, 6.877, 22.077], [1.928, 4.615, 16.481], [1.52, 4.06, 19.763], [8.512, 1.629, 22.076], [8.578, 9.315, 19.703], [-0.26, 0.232, 20.19], [3.267, 9.648, 23.839], [-0.234, 7.204, 23.892], [10.115, 5.557, 20.13], [6.81, 1.579, 18.889], [5.02, 9.597, 21.883], [5.013, 1.625, 22.079], [6.838, 5.566, 20.174], [8.516, 8.35, 23.466], [6.762, 5.762, 22.366], [8.901, 0.34, 14.264], [3.295, 5.547, 20.226], [3.262, 0.512, 22.362], [6.753, 4.394, 23.842], [1.519, 9.597, 21.878], [1.256, 9.811, 15.389], [5.009, 3.1, 23.467], [6.073, 1.532, 15.701], [6.74, 8.269, 19.906], [4.968, 9.439, 19.735], [8.504, 4.349, 21.884], [6.767, 7.202, 23.893], [1.51, 4.347, 21.882], [10.3, 9.416, 14.09], [-0.245, 4.394, 23.839], [3.258, 4.397, 23.84], [5.283, 0.3, 18.173], [0.162, 0.414, 12.343], [3.27, 8.14, 19.987], [1.389, 4.725, 14.676], [6.874, 8.15, 14.984], [8.2, 1.09, 15.831], [4.612, 1.542, 16.749], [0.29, 8.12, 12.54], [3.101, 2.747, 16.303], [8.131, 3.291, 15.809], [2.159, 8.313, 17.81], [8.49, 5.06, 15.953], [5.045, 1.62, 11.518], [7.303, 9.575, 15.962], [3.17, 6.301, 16.611], [7.502, 8.485, 13.131], [0.995, 3.224, 17.813], [3.407, 6.763, 18.608], [1.087, 1.833, 14.346], [-0.007, 8.285, 19.616], [8.845, 5.392, 14.218], [10.142, 6.662, 18.423], [0.258, 6.278, 14.03], [8.394, 0.26, 18.263], [7.586, 1.93, 10.963], [8.38, 5.373, 18.124], [2.948, 8.38, 15.861]]}, "run_times": ["melt and quench of 2 cells with the learned potential PET-MAD, 64 runs (170 atoms): 2,002 to 7,638 s each on 4 vCPUs (AMD EPYC, Intel Xeon).", "r²SCAN relaxation, 128 runs (170 atoms): 120 to 1,322 s each on 16 vCPUs (AMD EPYC, Intel Xeon).", "HSE06 single point, 4 runs (170 atoms): 693 to 792 s each on 16 vCPUs (AMD EPYC)."]}